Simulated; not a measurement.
{"formula": "W2MoTe2Se4", "space_group": "P3m1", "property": "relaxed structure and formation energy", "method": {"name": "r²SCAN+rVV10", "program": "our DFT code", "known_error": "On layered crystals in our tests, it missed measured formation enthalpies by 0.08 eV per atom and volumes by 1.9% on average. Its competing phases and elements may have used any of our builds. Put on one zero, their energies agreed within 0.13 meV per atom in nine of ten, but about one magnetic run in fifty ended in another state."}, "notes": ["A learned potential took the relaxation's first steps, and DFT finished it. No distortion of lower symmetry was looked for, except any that an order of spins or orbitals brings, so the crystal may be unstable against one.", "The values with spin–orbit coupling rest on a further run, with no atom moved. All the others leave it out. In our tests on six compounds, our DFT code and VASP differed by 0.01 eV per atom on average in the coupling's effect on the formation energy.", "The hull is built from a list of measured and predicted phases of these elements, in the same method. Most of those were relaxed by a learned potential and then loosely by DFT, which in a few left the potential's cell as it was.", "In our tests the cohesive energies of 22 transition metals missed by 0.4 eV per atom on average, and a compound carries its elements' errors in proportion.", "A label such as W1 counts that element's sites, in the structure's order.", "The formation energy is relative to bcc W, bcc Mo, trigonal Te and trigonal Se.", "Its two gaps alone don't show whether spin–orbit coupling has inverted the bands.", "Without spin–orbit coupling, a narrow gap in r²SCAN+rVV10 of a compound of Sb, Te, Hg or Tl can be too wide as well as too narrow.", "With spin–orbit coupling a gap in r²SCAN+rVV10 is usually too narrow, unless the bands are inverted, so it needn't be nearer the real one than the gap without."], "caution": "Some of these results are doubtful; see the notes after them.", "structure": {"cell": {"a": 3.376, "c": 20.868}, "sites": [["W", "1a", 0, 0, 0], ["W", "1b", "1/3", "2/3", 0.33], ["Mo", "1a", 0, 0, 0.6589], ["Te", "1a", 0, 0, 0.2406], ["Te", "1a", 0, 0, 0.4194], ["Se", "1b", "1/3", "2/3", 0.0786], ["Se", "1b", "1/3", "2/3", 0.5805], ["Se", "1b", "1/3", "2/3", 0.7371], ["Se", "1b", "1/3", "2/3", 0.9215]], "relaxed_in": "r²SCAN+rVV10", "before_relaxation": {"source": "a calculated one from the Alexandria database", "space_group": "P3m1", "cell": {"a": 3.397, "c": 22.183}, "sites": [["W", "1a", 0, 0, 0], ["W", "1b", "1/3", "2/3", 0.3309], ["Mo", "1a", 0, 0, 0.658], ["Te", "1a", 0, 0, 0.246], ["Te", "1a", 0, 0, 0.4158], ["Se", "1b", "1/3", "2/3", 0.0746], ["Se", "1b", "1/3", "2/3", 0.5837], ["Se", "1b", "1/3", "2/3", 0.7323], ["Se", "1b", "1/3", "2/3", 0.9254]]}}, "values": {"formation_energy_eV_per_atom": -0.446, "energy_above_hull_meV_per_atom": 66, "cohesive_energy_eV_per_atom": 4.74, "band_gap_eV": 0.55, "gap_is_direct": true, "least_direct_gap_eV": 0.55, "density_g_per_cm3": 8.34, "volume_Å3_per_atom": 22.89, "magnetic_order": "none", "formation_energy_with_spin_orbit_eV_per_atom": -0.427, "band_gap_with_spin_orbit_eV": 0.33, "least_direct_gap_with_spin_orbit_eV": 0.33, "dimensions_of_bonding": 2, "is_polar": true, "nearest_neighbours_Å": {"Mo–Se": 2.54, "W–Se": 2.55, "W–Te": 2.7}, "neighbours": {"W1": "6 Se at 2.55 Å and 6 W at 3.38 Å [WSe₆ trigonal prism]", "W2": "6 Te at 2.70 Å and 6 W at 3.38 Å [WTe₆ trigonal prism]", "Mo": "6 Se at 2.54 Å and 6 Mo at 3.38 Å [MoSe₆ trigonal prism]", "Te1 and Te2": "3 W at 2.70 Å", "Se1 and Se4": "3 W at 2.55 Å", "Se2 and Se3": "3 Mo at 2.54 Å"}, "lowest_mixture_of_other_formulas": [{"formula": "WSe2", "space_group": "P6_3/mmc", "share_of_atoms": 0.667, "formation_energy_eV_per_atom": -0.614, "structure_is_from": "the Materials Project"}, {"formula": "MoTe2", "space_group": "P6_3/mmc", "share_of_atoms": 0.333, "formation_energy_eV_per_atom": -0.306, "structure_is_from": "the Materials Project"}], "energy_above_that_mixture_meV_per_atom": 66}, "notes_on_the_results": {"notes": ["With a gap as narrow as this crystal's, r²SCAN+rVV10 can put the wrong valley lowest, as it does in Ge.", "Through its 6 Se, W1 shares edges with 6 W. Through its 6 Te, W2 shares edges with 6 W. Through its 6 Se, Mo shares edges with 6 Mo.", "The strongest bonds, judged by their lengths, form layers, and the shortest contact between those is Se–Se at 3.85 Å.", "Another structure of this formula, one from the Materials Project in space group P-6m2, lies 26 meV per atom below the crystal. That structure has a formation energy of −0.472 eV per atom and 22.9 Å³ per atom, and is listed with 9 atoms in its primitive cell. On its own mesh of k-points, that structure's gap is 0.9 eV in r²SCAN+rVV10 (a full calculation, which looks between those k-points, may find it up to 1 eV narrower, or closed).", "No moments survive from a start with parallel spins.", "The band gap is direct, at H. The conduction bands are as low at K, to within 0.01 eV."]}, "run_times": {"relaxation_and_ground_state": ["The learned potential PET-MAD, first guess at the structure, which DFT may not use (9 atoms): 12 s on 4 vCPUs (AMD EPYC).", "Our DFT code, r²SCAN+rVV10 single point, 3 runs (9 atoms): from 8 s (144 k-points) to 14 s (49 k-points, spin-polarised) on 4 vCPUs (AMD EPYC), summing to 35 s.", "Our DFT code, r²SCAN+rVV10 relaxation, 3 runs (9 atoms): from 6 s (144 k-points, 2 steps) to 18 s (144 k-points, 7 steps) on 16 vCPUs (AMD EPYC), summing to 35 s.", "Our DFT code, r²SCAN+rVV10 single point with band energies (9 atoms, 144 k-points, bands at 102 k-points): 11 s on 16 vCPUs (AMD EPYC).", "Our DFT code, r²SCAN+rVV10 single point with band energies (9 atoms, 144 k-points, bands at 20 k-points): 12 s on 4 vCPUs (AMD EPYC).", "Our DFT code, r²SCAN+rVV10+SOC single point with band energies, 2 runs (9 atoms, 144 k-points): 15 s (bands at 11 k-points) and 26 s (with a search for the band edges over many further k-points) on 16 vCPUs (AMD EPYC).", "Together these used 27 vCPU-minutes."]}}